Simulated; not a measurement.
{"formula": "Y4MnOSe6", "space_group": "P6_3mc", "property": "vacancy", "of": {"defect": "O vacancy", "charge": 0}, "method": {"name": "r²SCAN supercell, relaxed in a fixed cell", "program": "dft", "known_error": "In 25 pure metals the vacancy's energy was 0.3 eV from the measured one on average and up to 1.1 eV off, and O's in twelve oxides 0.8 eV and up to 1.9; no alloy or metallic compound was checked, and of magnetic compounds only two oxides, whose O vacancies were 0.3 and 0.9 eV too high."}, "notes": ["It is in an antiferromagnetic supercell of 96 atoms that repeats every 11.6 Å.", "In the compound the chemical potential of O is at most its element's, and wherever it is lower, the vacancy costs less by as much.", "Only the neutral defect was calculated, though in a crystal with a gap a charged one may cost less.", "The remaining notes are on the crystal's structure and ground state.", "r²SCAN can choose the wrong magnetic order, or give one to a crystal that really has none."], "caution": "The crystal's structure or ground state is in some doubt; see the notes after the results.", "structure": {"cell": {"a": 9.405, "c": 6.833}, "sites": [["Y", "2b", "1/3", "2/3", 0], ["Y", "6c", 0.2026, 0.7974, 0.4498], ["Mn", "2a", 0, 0, 0.2888], ["O", "2b", "1/3", "2/3", 0.3309], ["Se", "6c", 0.1291, 0.8709, 0.0579], ["Se", "6c", 0.4664, 0.5336, 0.7351]], "relaxed_in": "r²SCAN", "starting_structure": "a guess, made by putting other elements into another crystal's structure, and relaxing or resizing it with learned potentials"}, "values": {"formation_energy_with_its_atom_put_in_its_element_eV": 6.85, "the_same_with_no_atom_moved_eV": 6.94, "element_as": "O₂ molecules", "change_of_net_moment_muB": 0.0}, "ground_state": {"method": "r²SCAN", "program": "dft", "energy_above_hull_meV_per_atom": 62, "magnetic_order": "antiferromagnetic"}, "notes_on_the_results": {"notes": ["Relaxing moves the nearest atoms: 4 Y by 0.04 Å outwards on average.", "The crystal's gap in r²SCAN is 1.97 eV, and the vacancy leaves 2.0 electrons in it, about 0.9 eV above the valence band.", "A learned potential (PET-OMat) gave DFT its first guess, and found no other low minimum by pushing the atoms around this vacancy.", "The remaining notes are on the crystal's structure and ground state.", "Without a U, the gap in r²SCAN of a compound with moments on an open d shell can be several times too narrow."]}, "run_times": {"this_property": ["The learned potential PET-OMat, relaxations of a supercell with a vacancy (95 atoms, 1 defect position): 35 s on 16 vCPUs (AMD EPYC).", "r²SCAN relaxation in a fixed cell, 2 runs (4 k-points, spin-polarised): 1.9 min (96 atoms, 7 steps) and 2.4 min (95 atoms, 8 steps) on 16 vCPUs (AMD EPYC).", "r²SCAN single point, 4 runs (spin-polarised): from 18 s (48 atoms, 8 k-points) to 3.0 min (95 atoms, 8 k-points) on 16 vCPUs (AMD EPYC), summing to 4.7 min.", "Together these used 2.6 vCPU-hours.", "Its runs, timed or not, include those on the perfect crystal, but not any shared ones behind its element's energy."]}}